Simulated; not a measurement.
{"formula": "CaNi2(PO4)2", "space_group": "C2/c", "property": "band gap", "method": {"name": "HSE06, without phonons or spin–orbit coupling", "program": "dft", "known_error": "In our tests on 44 magnetic insulators of 3d metals, HSE06 missed the measured gap, mostly an edge of absorption, by 0.7 eV on average, and was usually too wide."}, "notes": ["Whether the gap is direct is judged in the zone of the magnetic cell, which is twice as large as the crystal's primitive cell and folds its bands.", "Excitations within a partly filled d shell can absorb light far below this gap.", "The remaining notes are on the crystal's structure and ground state.", "r²SCAN+U can choose the wrong magnetic order, or give one to a crystal that really has none."], "values": {"band_gap_eV": 4.52, "gap_type": "direct", "least_direct_gap_eV": 4.52, "sizes_of_the_largest_moments_within_atomic_spheres_μB": {"Ni": 1.73}}, "structure": {"cell": {"a": 16.704, "b": 4.939, "c": 16.78, "beta": 117.89}, "sites": [["Ca", "8f", 0.1561, 0.1635, 0.1439], ["Ni", "4c", 0.25, 0.25, 0], ["Ni", "4e", 0, 0.1386, 0.25], ["Ni", "8f", 0.0955, 0.205, 0.4603], ["P", "8f", 0.0144, 0.2927, 0.6117], ["P", "8f", 0.217, 0.223, 0.3688], ["O", "8f", 0.0219, 0.3975, 0.1293], ["O", "8f", 0.0537, 0.1248, 0.6982], ["O", "8f", 0.0861, 0.2177, 0.9515], ["O", "8f", 0.0726, 0.2212, 0.5654], ["O", "8f", 0.119, 0.2389, 0.3545], ["O", "8f", 0.2253, 0.3222, 0.2877], ["O", "8f", 0.2237, 0.0873, 0.5505], ["O", "8f", 0.2465, 0.4344, 0.1038]], "relaxed_in": "r²SCAN+U (U = 2.4 eV on Ni)", "starting_structure": "a calculated one from the Materials Project"}, "ground_state": {"method": "r²SCAN+U", "program": "dft", "energy_above_hull_meV_per_atom": 12, "band_gap_eV": 3.28, "magnetic_order": "antiferromagnetic"}, "run_times": {"this_property": ["HSE06 single point with band energies (104 atoms, 4 k-points, bands at 3 k-points, spin-polarised): 3.6 min on 32 vCPUs (AMD EPYC)."]}}